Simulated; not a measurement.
{"formula": "LaMnAl11", "space_group": "C2/m", "property": "plasma frequency and Fermi velocity", "method": {"name": "r²SCAN", "program": "The DFT code and BoltzTraP2 26.3.1", "known_error": "In our tests on 28 metals, its plasma frequencies missed the measured ones by 13% in the median and were mostly too high, most of all in the magnets Fe and FeSn, at 1.7 and 2.6 times the measured."}, "notes": ["BoltzTraP2 interpolated the bands from 7324 irreducible k-points. The sums over the Fermi surface are at 300 K, without spin–orbit coupling. The plasma frequency is Drude's, unscreened. All electrons are taken to have one mean free path λ, which isn't calculated. Correlations that make electrons heavier are left out.", "These are the figures of the magnetic order that is given, and can change much with that order.", "The remaining notes are on the crystal's structure and ground state.", "r²SCAN can give a metal moments that are too large, or that the real one lacks, and can choose the wrong order."], "structure": {"cell": {"a": 5.222, "b": 12.814, "c": 7.14, "beta": 110.58}, "sites": [["La", "2a", 0, 0, 0], ["Mn", "2d", 0, 0.5, 0.5], ["Al", "2c", 0, 0, 0.5], ["Al", "4e", 0.25, 0.25, 0], ["Al", "8j", 0.1091, 0.3897, 0.2311], ["Al", "8j", 0.1916, 0.1741, 0.361]], "relaxed_in": "r²SCAN", "starting_structure": "a calculated one from the Alexandria database"}, "values": {"plasma_frequency_eV": 3.98, "rms_fermi_velocity_1e5_m_per_s": 5.07, "resistivity_times_mean_free_path_1e-16_ohm_m2": 17.2, "lowest_plasma_frequency_eV": 3.15, "highest_plasma_frequency_eV": 4.51, "resistivity_times_mean_free_path_along_best_axis_1e-16_ohm_m2": 14.1, "resistivity_times_mean_free_path_along_worst_axis_1e-16_ohm_m2": 24.7}, "ground_state": {"method": "r²SCAN", "program": "dft", "energy_above_hull_meV_per_atom": 16, "magnetic_order": "antiferromagnetic"}, "notes_on_the_results": {"notes": ["The plasma frequency is 4.51 eV at 2° from the normal to the bc plane, 4.17 at 2° from c and 3.15 along b, with a root mean square of 3.98. On their own k-mesh, these sums have 0.41 states per eV and atom at the Fermi level.", "The resistivity times λ is 14.1 × 10⁻¹⁶ Ω m² at 5° from the normal to the bc plane, 15.8 at 5° from c and 24.7 along b, with a harmonic mean of 17.2."]}, "run_times": {"this_property": ["r²SCAN single point with band energies, 28 runs (26 atoms, 192 k-points, spin-polarised): from 32 s (bands at 53 k-points) to 1.9 min (bands at 563 k-points) on 16 vCPUs (AMD EPYC), summing to 38 min.", "BoltzTraP2, band interpolation and Boltzmann transport, 5 runs (26 atoms, 24 bands): from 3 s (53 irreducible k-points) to 43 s (2,631 irreducible k-points) on 4 vCPUs (AMD EPYC), summing to 64 s.", "BoltzTraP2, band interpolation and Boltzmann transport (26 atoms, 24 bands, 7,324 irreducible k-points): 2.6 min on 32 vCPUs (Intel Xeon).", "Together these used 12 vCPU-hours."]}}